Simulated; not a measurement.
{"formula": "VNi6Pt2", "space_group": "C2/m", "property": "magnetic ground state among collinear orders", "method": {"name": "r²SCAN", "program": "dft", "known_error": "On metals of V to Ni other than oxides and halides in our tests, it told rightly whether a magnet has a net moment or is an antiferromagnet in 82 of 96, made strong magnets' net moments 14% too large on average, and gave moments to 13 of 22 that have no magnetic order. Its competing phases and elements may have used any of our builds. Put on one zero, their energies agreed within 0.13 meV per atom in nine of ten, but about one magnetic run in fifty ended in another state."}, "notes": ["The moments are spins alone, and a site's is that within a sphere whose radius is about 0.4 of its atom's shortest bond.", "A label such as Ni1 counts that element's sites, in the structure's order.", "The values with spin–orbit coupling rest on a further run, with no atom moved and the spins started along c. All the others leave it out.", "Moments that are too large can reverse the polarisation's sign, as they do in iron.", "In our tests r²SCAN made most magnetic metals' net moments too large, a few by over half. A weak moment can be several times too large, and even a large one may not be real."], "caution": "Some of these results are doubtful; see the notes after them.", "values": {"magnetic_order": "ferrimagnetic", "kind_of_order_is_decided_in_this_method": true, "net_moment_μB_per_formula_unit": 3.42, "magnetisation_T": 0.37, "site_moments_μB": {"V": -0.47, "Ni1": 0.62, "Ni2": 0.68, "Ni3": 0.71, "Pt": 0.15}, "spin_polarisation_at_fermi_level_percent": -41, "with_spin_orbit": {"sizes_of_spin_moments_μB": {"V": 0.42, "Ni": 0.65}, "net_spin_moment_μB_per_formula_unit": 3.34}, "without_it_on_the_same_k_points": {"sizes_of_spin_moments_μB": {"V": 0.47, "Ni": 0.66}, "net_spin_moment_μB_per_formula_unit": 3.32}, "list_of_orders": [{"order": "the ground state's order (spins opposed in none of the Ni1–Ni3 pairs at 2.43 Å, none of the Ni1–Ni2 pairs at 2.47 Å, none of the Ni1–Ni3 pairs at 2.50 Å, all of the Ni1–V pairs at 2.55 Å and none of the Ni2–Ni2 pairs at 2.62 Å)", "energy_meV_per_magnetic_atom": 0}, {"order": "spins opposed in none of the Ni1–Ni3 pairs at 2.43 Å, none of the Ni1–Ni2 pairs at 2.47 Å, none of the Ni1–Ni3 pairs at 2.50 Å, all of the Ni1–V pairs at 2.55 Å and all of the Ni2–Ni2 pairs at 2.62 Å (0.4 μB on V)", "energy_meV_per_magnetic_atom": 17.5}, {"order": "spins opposed in none of the Ni1–Ni3 pairs at 2.43 Å, none of the Ni1–Ni2 pairs at 2.47 Å, none of the Ni1–Ni3 pairs at 2.50 Å, all of the Ni1–V pairs at 2.55 Å and all of the Ni2–Ni2 pairs at 2.62 Å (0.3 μB on V)", "energy_meV_per_magnetic_atom": 17.5}, {"order": "spins opposed in all of the Ni1–Ni3 pairs at 2.43 Å, none at 2.50 Å and all of the Ni1–V pairs at 2.55 Å (0.2 μB on V and 0.5 μB on only 2/3 of the Ni)", "energy_meV_per_magnetic_atom": 29}]}, "structure": {"cell": {"a": 10.875, "b": 3.581, "c": 5.797, "beta": 108.44}, "sites": [["V", "2a", 0, 0, 0], ["Ni", "4i", 0.1193, 0, 0.6849], ["Ni", "4i", 0.226, 0, 0.3268], ["Ni", "4i", 0.3301, 0, 0.9973], ["Pt", "4i", 0.4442, 0, 0.6732]], "relaxed_in": "r²SCAN", "starting_structure": "a calculated one from the Alexandria database"}, "ground_state": {"method": "r²SCAN", "program": "dft", "energy_above_hull_meV_per_atom": 32}, "notes_on_the_results": {"notes": ["By their coarse meshes of k-points, the list's energies can be several meV off.", "The polarisation is averaged over about 0.1 eV, and is negative since it favours the minority spin.", "Spins are parallel out to 2.53 Å, and opposed in all of the Ni1–V pairs at 2.55 Å and in all of the Ni3–V pairs at 2.57 Å.", "This is the lowest state found from 47 collinear starts. The list's distances and energies, per V or Ni atom, are from rougher runs with fewer k-points, on the structure relaxed from parallel spins. Some spins of a parallel start turned over by themselves, so there is no relaxed parallel state to compare with. The list leaves out further states, from +26 up."]}}